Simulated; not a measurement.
{"formula": "Li6CoBr8", "space_group": "Fm-3m", "property": "refractive index and optical absorption", "method": {"name": "r²SCAN+U by independent particles, moved to HSE06's gap, without excitons, local fields, phonons or spin–orbit coupling", "program": "dft", "known_error": "We have no test on magnets, and in our tests on 54 other crystals with direct gaps over 1.2 eV, it missed the refractive index measured below the gap by 3% on average."}, "notes": ["In a magnet one shift for all transitions is crude, and those within an ion's own shell, which colour many such crystals, are missing. Its magnetic order, with its orbitals, has less symmetry than the given structure, and so adds to any difference between polarisations. Domains, or warmth, would average that part out.", "The onsets share the error of HSE06's gap. In our tests on 44 magnetic insulators of 3d metals, HSE06 missed the measured gap, mostly an edge of absorption, by 0.7 eV on average, and was usually too wide.", "The remaining notes are on the crystal's structure and ground state.", "In our tests on five chlorides and bromides, the gap in r²SCAN with a U was up to 1.5 eV too narrow.", "r²SCAN+U can choose the wrong magnetic order, or give one to a crystal that really has none."], "caution": "Some of these results are doubtful; see the notes after them.", "structure": {"cell": {"a": 10.934}, "sites": [["Li", "24d", 0, 0.25, 0.25], ["Co", "4a", 0, 0, 0], ["Br", "8c", 0.25, 0.25, 0.25], ["Br", "24e", 0.24, 0, 0]], "relaxed_in": "r²SCAN+U (U = 2.3 eV on Co)", "starting_structure": "a calculated one, made by putting other elements into a structure from the Materials Project or the Crystallography Open Database and relaxing it with the learned potential PET-OMat"}, "values": {"refractive_index_at_long_wavelengths": 1.83, "electronic_permittivity": 3.34, "refractive_index_at_589_nm": 1.86, "abbe_number": 35, "onset_of_direct_absorption_at_1_per_μm_eV": 4.22, "onset_above_band_gap_eV": 0.39, "onset_of_direct_absorption_at_10_per_μm_eV": 4.86, "direct_absorption_at_589_nm_per_μm": 0, "efficiency_of_an_ideal_solar_cell_0.5_μm_thick_by_direct_absorption_percent": 0.0}, "ground_state": {"method": "r²SCAN+U", "program": "dft", "energy_above_hull_meV_per_atom": 7, "magnetic_order": "antiferromagnetic"}, "notes_on_the_results": {"notes": ["Every transition is moved up by 0.94 eV, which makes the least direct gap 3.83 eV, as in HSE06. That is also its band gap.", "The transition across r²SCAN+U's least direct gap is forbidden or nearly so: its Kane energy 2|p|²/m is under 0.01 eV. The first transition at that point whose mean Kane energy is 1 eV or more lies 2.38 eV higher.", "Direct absorption that is under 1 per μm, but can still matter in a thick piece, begins at the least direct gap of 3.83 eV.", "Some polarisation reaches 1 per μm at 4.19 eV, and at 4.31 eV all of them do, a spread of 0.13 eV.", "Up to 11 eV, the mean ε₂, smoothed by 0.1 eV, has peaks of 0.80 at 4.9 eV, 7.8 at 9.5 eV and 7.4 at 10.4 eV.", "The order of its spins splits polarisations that the given structure makes alike, so the spread of the onsets is unsure, and the birefringence may owe something to that order.", "The remaining notes are on the crystal's structure and ground state.", "The spins lie 7.7 Å or more apart and hardly couple, so they would be paramagnetic at all but the lowest temperatures."]}, "run_times": {"this_property": ["HSE06 single point with band energies (30 atoms, 12 k-points, bands at 8 k-points, spin-polarised): 48 s on 32 vCPUs (Intel Xeon).", "r²SCAN+U single point with independent-particle optics (30 atoms, 64 k-points, 224 bands, k·p interpolation between the k-points, spin-polarised): 93 s on 16 vCPUs (Intel Xeon).", "r²SCAN+U single point with independent-particle optics (30 atoms, 64 k-points, 1 k-point for the optics, 66 empty bands, spin-polarised): 43 s on 16 vCPUs (Intel Xeon).", "Together these used 62 vCPU-minutes."]}}